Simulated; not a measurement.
{"series": "surface segregation, as the crystal changes (dopant: Zn; its sublattice: cation sites; face: (001)-2×2; cover: H)", "what_changes": "the crystal", "about": "These values are gathered from the members' own records, and the series may have further members that aren't given here. A pair of members is compared in the methods that have both. The methods disagree on it if two put it in opposite orders, each by more than any stated margin, and it's otherwise too close to tell if one is within that margin. Signs are counted likewise. A percentage is null where the mean size is within the margin. Agreement between methods doesn't show that they're right.", "quantities": [{"quantity": "the segregation energy from a deep layer to the lowest site in the outermost layer of the atoms that it replaces, with any cover left in place, in eV", "methods_and_checks": ["Plane-wave PAW DFT on slabs in the DFT code, with no zero-point terms. The structures were relaxed with r²SCAN+rVV10, and any other method is a single point on those. This sort of step missed our check against measurements. Against 6 measured segregation enthalpies on Si(001) and Ge(001), r²SCAN+rVV10 was off by 0.29 eV on average (53% of their mean size), and too low in 4. On the same structures the error was 0.30 eV (53%) in HSE06-D3(BJ), 0.26 eV (47%) in rev-vdW-DF2, 0.28 eV (51%) in RPBE. Of 9 differences over 0.3 eV between those cases, r²SCAN+rVV10 had the right sign in 8, and was off by 0.39 eV (72%) on average. The references are all one laboratory's, from growth that may not have reached equilibrium, and no compound was checked. RPBE has no dispersion term, so can put a state that dispersion binds, as it does a large adsorbed molecule, far too high. The methods' agreement is therefore also counted without it. "], "members": [{"member": "GaP", "note": "Its own record lists a doubt.", "r²SCAN+rVV10": -0.16, "HSE06-D3(BJ)": -0.25, "rev-vdW-DF2": -0.17, "RPBE": -0.22}, {"member": "InP", "note": "Its own record lists a doubt. The program warned of one of its states in HSE06-D3(BJ).", "r²SCAN+rVV10": -0.11, "HSE06-D3(BJ)": -0.16, "rev-vdW-DF2": -0.1, "RPBE": -0.19}], "agreement": {"margin": 0.03, "all methods but RPBE": {"on_each_member's_sign": {"agree": 2, "disagree": 0}, "on_each_pair's_order": {"agree": 1, "disagree": 0}}, "all methods": {"on_each_member's_sign": {"agree": 2, "disagree": 0}, "on_each_pair's_order": {"agree": 0, "disagree": 0, "too_close_to_tell": 1}}, "HSE06-D3(BJ) against r²SCAN+rVV10": {"on_each_member's_sign": {"agree": 2, "disagree": 0}, "on_each_pair's_order": {"agree": 1, "disagree": 0}, "mean_difference": -0.07, "mean_absolute_difference_as_percent_of_the_mean_size": 51.9, "mean_absolute_difference_in_changes_between_members_as_percent_of_their_mean_size": 80.0}, "rev-vdW-DF2 against r²SCAN+rVV10": {"on_each_member's_sign": {"agree": 2, "disagree": 0}, "on_each_pair's_order": {"agree": 1, "disagree": 0}, "mean_difference": 0.0, "mean_absolute_difference_as_percent_of_the_mean_size": 7.4, "mean_absolute_difference_in_changes_between_members_as_percent_of_their_mean_size": 40.0}, "RPBE against r²SCAN+rVV10": {"on_each_member's_sign": {"agree": 2, "disagree": 0}, "on_each_pair's_order": {"agree": 0, "disagree": 0, "too_close_to_tell": 1}, "mean_difference": -0.07, "mean_absolute_difference_as_percent_of_the_mean_size": 51.9, "mean_absolute_difference_in_changes_between_members_as_percent_of_their_mean_size": 40.0}}}, {"quantity": "the segregation energy from a deep layer to the lowest site in the second outermost layer of the atoms that it replaces, with any cover left in place, in eV", "methods_and_checks": ["Plane-wave PAW DFT on slabs in the DFT code, with no zero-point terms. The structures were relaxed with r²SCAN+rVV10, and any other method is a single point on those. This sort of step missed our check against measurements. Against 6 measured segregation enthalpies on Si(001) and Ge(001), r²SCAN+rVV10 was off by 0.29 eV on average (53% of their mean size), and too low in 4. On the same structures the error was 0.30 eV (53%) in HSE06-D3(BJ), 0.26 eV (47%) in rev-vdW-DF2, 0.28 eV (51%) in RPBE. Of 9 differences over 0.3 eV between those cases, r²SCAN+rVV10 had the right sign in 8, and was off by 0.39 eV (72%) on average. The references are all one laboratory's, from growth that may not have reached equilibrium, and no compound was checked. RPBE has no dispersion term, so can put a state that dispersion binds, as it does a large adsorbed molecule, far too high. The methods' agreement is therefore also counted without it. "], "members": [{"member": "GaP", "note": "Its own record lists a doubt.", "r²SCAN+rVV10": -0.16, "HSE06-D3(BJ)": -0.2, "rev-vdW-DF2": -0.17, "RPBE": -0.21}, {"member": "InP", "note": "Its own record lists a doubt. The program warned of one of its states in HSE06-D3(BJ).", "r²SCAN+rVV10": -0.17, "HSE06-D3(BJ)": -0.18, "rev-vdW-DF2": -0.17, "RPBE": -0.21}], "agreement": {"margin": 0.03, "all methods but RPBE": {"on_each_member's_sign": {"agree": 2, "disagree": 0}, "on_each_pair's_order": {"agree": 0, "disagree": 0, "too_close_to_tell": 1}}, "all methods": {"on_each_member's_sign": {"agree": 2, "disagree": 0}, "on_each_pair's_order": {"agree": 0, "disagree": 0, "too_close_to_tell": 1}}, "HSE06-D3(BJ) against r²SCAN+rVV10": {"on_each_member's_sign": {"agree": 2, "disagree": 0}, "on_each_pair's_order": {"agree": 0, "disagree": 0, "too_close_to_tell": 1}, "mean_difference": -0.025, "mean_absolute_difference_as_percent_of_the_mean_size": 15.2, "mean_absolute_difference_in_changes_between_members_as_percent_of_their_mean_size": null}, "rev-vdW-DF2 against r²SCAN+rVV10": {"on_each_member's_sign": {"agree": 2, "disagree": 0}, "on_each_pair's_order": {"agree": 0, "disagree": 0, "too_close_to_tell": 1}, "mean_difference": -0.005, "mean_absolute_difference_as_percent_of_the_mean_size": 3.0, "mean_absolute_difference_in_changes_between_members_as_percent_of_their_mean_size": null}, "RPBE against r²SCAN+rVV10": {"on_each_member's_sign": {"agree": 2, "disagree": 0}, "on_each_pair's_order": {"agree": 0, "disagree": 0, "too_close_to_tell": 1}, "mean_difference": -0.045, "mean_absolute_difference_as_percent_of_the_mean_size": 27.3, "mean_absolute_difference_in_changes_between_members_as_percent_of_their_mean_size": null}}}]}